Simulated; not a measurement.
{"series": "Ions by the loss of CO from RuIₙ(CO), in the gas", "what_changes": "the number of I ligands, n", "about": "These values are gathered from the members' own records, and the series may have further members that aren't given here. A pair of members is compared in the methods that have both. The methods disagree on it if two put it in opposite orders, each by more than any stated margin, and it's otherwise too close to tell if one is within that margin. Signs are counted likewise. A percentage is null where the mean size is within the margin. Agreement between methods doesn't show that they're right.", "quantities": [{"quantity": "the threshold at 0 K of dissociative ionisation, in eV", "methods_and_checks": ["A threshold is the least energy that an electron has to bring for the parts at rest, with no barrier or resonance calculated, and a negative one means that the step gives out energy. Single points in PySCF, in a triple-zeta basis with diffuse functions (quadruple zeta for CCSD(T)), on ωB97X-D3(BJ) structures, with a shared spin–orbit shift and, unless the value is vertical, zero-point energy. A member may never have been made. Each ion has the lowest form that any start reached. Other isomers weren't searched for, and may lie lower. The check that follows covers only the members that are marked as within it. On 16 measured thresholds of dissociative ionisation (of halomethanes, three hydrides and three carbonyls), ωB97M-V is off by a mean of 0.25 eV (2.1%), which passes the limit of 3% that was set beforehand, as do its trends."], "members": [{"member": "e⁻ + Ru(CO) → Ru⁺ + CO + 2 e⁻", "note": "CCSD(T) is unsure, since its triples move it by 0.65 eV for this value. One determinant may give only part of the spin–orbit lowering of the free Ru⁺, so thresholds that produce it may be too high.", "ωB97M-V": 8.79, "PBE0-D3(BJ)": 9.43, "r²SCAN-D4": 9.93, "B2GP-PLYP-D3(BJ)": 9.32, "CCSD(T)": 9.14}, {"member": "e⁻ + RuI(CO) → RuI⁺ + CO + 2 e⁻", "note": "The methods disagree on the spin of RuI(CO): the doublet is lower in B2GP-PLYP-D3(BJ), by up to 0.02 eV. The relaxed RuI(CO) is taken as the quartet in every method.", "ωB97M-V": 9.56, "PBE0-D3(BJ)": 9.79, "r²SCAN-D4": 9.91, "B2GP-PLYP-D3(BJ)": 9.73, "CCSD(T)": 9.64}, {"member": "e⁻ + RuI2(CO) → RuI2⁺ + CO + 2 e⁻", "note": "The methods disagree on the spin of RuI2⁺: the quartet is lower in ωB97M-V, by up to 0.16 eV. The relaxed RuI2⁺ is taken as the sextet in every method.", "ωB97M-V": 10.46, "PBE0-D3(BJ)": 10.46, "r²SCAN-D4": 10.47, "B2GP-PLYP-D3(BJ)": 10.35, "CCSD(T)": 10.25}], "agreement": {"margin": 0.05, "all methods": {"on_each_member's_sign": {"agree": 3, "disagree": 0}, "on_each_pair's_order": {"agree": 2, "disagree": 0, "too_close_to_tell": 1}}, "PBE0-D3(BJ) against ωB97M-V": {"on_each_member's_sign": {"agree": 3, "disagree": 0}, "on_each_pair's_order": {"agree": 3, "disagree": 0}, "mean_difference": 0.29, "mean_absolute_difference_as_percent_of_the_mean_size": 3.0, "mean_absolute_difference_in_changes_between_members_as_percent_of_their_mean_size": 38.3}, "r²SCAN-D4 against ωB97M-V": {"on_each_member's_sign": {"agree": 3, "disagree": 0}, "on_each_pair's_order": {"agree": 2, "disagree": 0, "too_close_to_tell": 1}, "mean_difference": 0.5, "mean_absolute_difference_as_percent_of_the_mean_size": 5.2, "mean_absolute_difference_in_changes_between_members_as_percent_of_their_mean_size": 67.7}, "B2GP-PLYP-D3(BJ) against ωB97M-V": {"on_each_member's_sign": {"agree": 3, "disagree": 0}, "on_each_pair's_order": {"agree": 3, "disagree": 0}, "mean_difference": 0.197, "mean_absolute_difference_as_percent_of_the_mean_size": 2.8, "mean_absolute_difference_in_changes_between_members_as_percent_of_their_mean_size": 38.3}, "CCSD(T) against ωB97M-V": {"on_each_member's_sign": {"agree": 3, "disagree": 0}, "on_each_pair's_order": {"agree": 3, "disagree": 0}, "mean_difference": 0.0733, "mean_absolute_difference_as_percent_of_the_mean_size": 2.2, "mean_absolute_difference_in_changes_between_members_as_percent_of_their_mean_size": 33.5}}}, {"quantity": "the threshold at 0 K of dissociative attachment, with the electron on what remains, in eV", "methods_and_checks": ["A threshold is the least energy that an electron has to bring for the parts at rest, with no barrier or resonance calculated, and a negative one means that the step gives out energy. Single points in PySCF, in a triple-zeta basis with diffuse functions (quadruple zeta for CCSD(T)), on ωB97X-D3(BJ) structures, with a shared spin–orbit shift and, unless the value is vertical, zero-point energy. A member may never have been made. Each ion has the lowest form that any start reached. Other isomers weren't searched for, and may lie lower. Thresholds of attachment aren't checked against measurements."], "members": [{"member": "e⁻ + Ru(CO) → Ru⁻ + CO", "note": "One determinant may give only part of the spin–orbit lowering of the free Ru⁻, so thresholds that produce it may be too high.", "ωB97M-V": 0.96, "PBE0-D3(BJ)": 1.34, "r²SCAN-D4": 1.58, "B2GP-PLYP-D3(BJ)": 1.31, "CCSD(T)": 0.89}, {"member": "e⁻ + RuI(CO) → RuI⁻ + CO", "note": "The methods disagree on the spin of RuI(CO): the doublet is lower in B2GP-PLYP-D3(BJ), by up to 0.02 eV. The relaxed RuI(CO) is taken as the quartet in every method.", "ωB97M-V": 0.11, "PBE0-D3(BJ)": 0.5, "r²SCAN-D4": 0.59, "B2GP-PLYP-D3(BJ)": 0.39, "CCSD(T)": 0.19}, {"member": "e⁻ + RuI2(CO) → RuI2⁻ + CO", "ωB97M-V": -1.76, "PBE0-D3(BJ)": -1.07, "r²SCAN-D4": -0.77, "B2GP-PLYP-D3(BJ)": -1.23, "CCSD(T)": -1.47}], "agreement": {"margin": 0.05, "all methods": {"on_each_member's_sign": {"agree": 3, "disagree": 0}, "on_each_pair's_order": {"agree": 3, "disagree": 0}}, "PBE0-D3(BJ) against ωB97M-V": {"on_each_member's_sign": {"agree": 3, "disagree": 0}, "on_each_pair's_order": {"agree": 3, "disagree": 0}, "mean_difference": 0.487, "mean_absolute_difference_as_percent_of_the_mean_size": 51.6, "mean_absolute_difference_in_changes_between_members_as_percent_of_their_mean_size": 11.4}, "r²SCAN-D4 against ωB97M-V": {"on_each_member's_sign": {"agree": 3, "disagree": 0}, "on_each_pair's_order": {"agree": 3, "disagree": 0}, "mean_difference": 0.697, "mean_absolute_difference_as_percent_of_the_mean_size": 73.9, "mean_absolute_difference_in_changes_between_members_as_percent_of_their_mean_size": 18.8}, "B2GP-PLYP-D3(BJ) against ωB97M-V": {"on_each_member's_sign": {"agree": 3, "disagree": 0}, "on_each_pair's_order": {"agree": 3, "disagree": 0}, "mean_difference": 0.387, "mean_absolute_difference_as_percent_of_the_mean_size": 41.0, "mean_absolute_difference_in_changes_between_members_as_percent_of_their_mean_size": 9.2}, "CCSD(T) against ωB97M-V": {"on_each_member's_sign": {"agree": 3, "disagree": 0}, "on_each_pair's_order": {"agree": 3, "disagree": 0}, "mean_difference": 0.1, "mean_absolute_difference_as_percent_of_the_mean_size": 15.5, "mean_absolute_difference_in_changes_between_members_as_percent_of_their_mean_size": 13.2}}}]}